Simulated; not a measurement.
{"formula": "Sc4TaCo5", "space_group": "P4/mmm", "property": "plasma frequency and Fermi velocity", "method": {"name": "r²SCAN", "program": "The DFT code and BoltzTraP2 26.3.1", "known_error": "In our tests on 28 metals, its plasma frequencies missed the measured ones by 13% in the median and were mostly too high, most of all in the magnets Fe and FeSn, at 1.7 and 2.6 times the measured."}, "notes": ["BoltzTraP2 interpolated the bands from 1221 irreducible k-points. The sums over the Fermi surface are at 300 K, without spin–orbit coupling. The plasma frequency is Drude's, unscreened. All electrons are taken to have one mean free path λ, which isn't calculated. Correlations that make electrons heavier are left out.", "These are the figures of the magnetic order that is given, and can change much with that order.", "The remaining notes are on the crystal's structure and ground state.", "r²SCAN puts the magnetic metals Cr, Fe and Co too low in energy beside many of their compounds, so one that has been made can seem unstable, most of all where that element is among its competing phases.", "r²SCAN can give a metal moments that are too large, or that the real one lacks, and can choose the wrong order."], "caution": "The crystal's structure or ground state is in some doubt; see the notes after the results.", "values": {"plasma_frequency_eV": 2.83, "rms_fermi_velocity_1e5_m_per_s": 3.47, "resistivity_times_mean_free_path_1e-16_ohm_m2": 23.6, "lowest_plasma_frequency_eV": 1.46, "highest_plasma_frequency_eV": 3.31, "resistivity_times_mean_free_path_along_best_axis_1e-16_ohm_m2": 17.4, "resistivity_times_mean_free_path_along_worst_axis_1e-16_ohm_m2": 83.5}, "structure": {"cell": {"a": 3.119, "c": 15.793}, "sites": [["Sc", "2g", 0, 0, 0.2017], ["Sc", "2g", 0, 0, 0.4004], ["Ta", "1a", 0, 0, 0], ["Co", "1d", 0.5, 0.5, 0.5], ["Co", "2h", 0.5, 0.5, 0.0881], ["Co", "2h", 0.5, 0.5, 0.2979]], "relaxed_in": "r²SCAN", "starting_structure": "a calculated one from the Alexandria database"}, "ground_state": {"method": "r²SCAN", "program": "dft", "energy_above_hull_meV_per_atom": 16, "magnetic_order": "antiferromagnetic", "kind_of_order_is_decided_in_this_method": false}, "notes_on_the_results": {"notes": ["The plasma frequency is 3.31 eV in the ab plane and 1.46 along c, with a root mean square of 2.83. On their own k-mesh, these sums have 0.39 states per eV and atom at the Fermi level.", "The resistivity times λ is 17.4 × 10⁻¹⁶ Ω m² in the ab plane and 83.5 along c, with a harmonic mean of 23.6.", "The remaining notes are on the crystal's structure and ground state.", "The magnetic order is undecided, since the lowest states are too close to rank with confidence."]}, "run_times": {"this_property": ["r²SCAN single point with band energies, 11 runs (20 atoms, 288 k-points, spin-polarised): from 42 s (bands at 42 k-points) to 2.8 min (bands at 320 k-points) on 16 vCPUs (AMD EPYC), summing to 18 min.", "BoltzTraP2, band interpolation and Boltzmann transport, 4 runs (20 atoms, 22 bands): from 6 s (42 irreducible k-points) to 25 s (1,221 irreducible k-points) on 4 vCPUs (AMD EPYC), summing to 49 s.", "Together these used 4.8 vCPU-hours."]}}